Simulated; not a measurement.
{"formula": "KCrSeS", "space_group": "R3m", "property": "magnetic ground state among collinear orders", "method": {"name": "r²SCAN", "program": "dft", "known_error": "On insulators without a U in our tests, it told rightly whether a magnet has a net moment or is an antiferromagnet in 124 of 135, missed measured ordered moments by 0.4 μB on average, and gave an order to 9 of 22 that really have none. Its competing phases and elements may have used any of our builds. Put on one zero, their energies agreed within 0.13 meV per atom in nine of ten, but about one magnetic run in fifty ended in another state."}, "notes": ["The moments are spins alone, and a site's is that within a sphere whose radius is about 0.4 of its atom's shortest bond."], "caution": "Some of these results are doubtful; see the notes after them.", "structure": {"cell": {"a": 3.74, "c": 21.73}, "sites": [["K", "3a", 0, 0, 0], ["Cr", "3a", 0, 0, 0.4922], ["Se", "3a", 0, 0, 0.222], ["S", "3a", 0, 0, 0.769]], "relaxed_in": "r²SCAN", "starting_structure": "a calculated one from the Open Quantum Materials Database"}, "values": {"magnetic_order": "ferromagnetic", "kind_of_order_is_decided_in_this_method": false, "net_moment_μB_per_formula_unit": 3.0, "magnetisation_T": 0.4, "site_moments_μB": {"Cr": 2.91, "Se": -0.11, "S": -0.08}, "list_of_orders": [{"order": "spins opposed in none of the Cr–Cr pairs at 3.74 Å, none at 6.48 Å and all at 7.56 Å", "energy_meV_per_magnetic_atom": 0.0}, {"order": "spins opposed in none of the Cr–Cr pairs at 3.74 Å, none at 6.48 Å and half at 7.56 Å", "energy_meV_per_magnetic_atom": 0.0}, {"order": "parallel spins", "energy_meV_per_magnetic_atom": 0}, {"order": "spins opposed in 1/3 of the Cr–Cr pairs at 3.74 Å, 2/3 at 6.48 Å and 1/6 at 7.56 Å", "energy_meV_per_magnetic_atom": 18.7}]}, "ground_state": {"method": "r²SCAN", "program": "dft", "energy_above_hull_meV_per_atom": 7}, "notes_on_the_results": {"notes": ["By their coarse meshes of k-points, the list's energies can be several meV off.", "The magnetic order is undecided, since the lowest states are too close to rank with confidence. One of them has opposed spins and no net moment, and the values are for another.", "This is the lowest state found from eight collinear starts. The list's distances and energies, per Cr, are from rougher runs with fewer k-points, on the structure relaxed from parallel spins. With the full k-points, and relaxed only where that promised a gain, the best other state lies within 0.1 meV per Cr of it. The gap depends on the order: in r²SCAN and on the same k-points, another state, with opposed spins and no net moment, has a gap that is 0.10 eV wider. The list leaves out further states, from +43 up.", "Without a U, the gap in r²SCAN of a compound with moments on an open d shell can be several times too narrow."]}}